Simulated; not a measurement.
{"material": "amorphous Al₇₀Sr₃₀ oxide", "family": "amorphous high-κ oxides", "design": {"base": "Al", "second": "Sr", "second_percent": 30, "third": null, "third_percent": 0, "fourth": null, "fourth_percent": 0, "nitrogen": 0}, "nominal_atomic_percent": {"Al": 29.79, "O": 57.45, "Sr": 12.77}, "method": "One cell of this glass, which learned potentials quenched from the melt and DFT then relaxed. One cell's values scatter about the glass's. Springs kept the hot anions from pairing. So fast a quench leaves more disorder than a real glass has, and the composition may really crystallise or unmix. VASP then calculated the cells in r²SCAN+rVV10 at one k-point, without spin. A learned potential proposes how the ions follow a strain or a field, and directions in which it slides are pinned. That can leave one cell's modulus a fifth too high. The moduli are Voigt's averages, an upper bound. Neighbours are counted within 1.32 times the cation's usual distance to its three nearest anions, and their means are over the cations. The mean bond length averages each kind of bond's median. The formation energy is from the elements' crystals and molecules, with no correction. The electrons' responses are plain r²SCAN's. The spectrum is of independent electrons on a finer mesh, with the empty bands raised by HSE06's shift. Tauc's line is fitted where α is 30,000 to 200,000 per cm, and no gap is given where it ends well below the cells' lowest transitions. The index is at 633 nm, from ε∞ in a finite field, with that spectrum's dispersion.", "check_against_measurements": {"summary": "Against measurements on dense films and bulk glasses of oxides and oxynitrides, this method's mean error, and its root-mean-square error in a change, were: density 1% low and 5% (45 cases); Young's modulus 18% low and 21% (29 cases); index 1% high and 3% (34 cases); dielectric constant κ 3% low and 37% (76 cases); Tauc gap 13% low and 23% (31 cases, and 1 with no value). Over amorphous materials of all sorts, they were 1% high and 2% for 50 bond lengths, and 1% high and 13% for 53 coordination numbers. No formation energy or thermal conductivity was compared.", "properties": {"density": {"bar": "met", "least_change_taken_as_resolved": "12%"}, "Young's modulus": {"bar": "missed, with an error in a change of 21% (23% among films), against a bar of 11% and 64% for predicting no change", "least_change_taken_as_resolved": "26%"}, "refractive index": {"bar": "missed, with an error in a change of 4.1% among films, against a bar of 3.5% and 19% for predicting no change", "least_change_taken_as_resolved": "7%"}, "dielectric constant κ": {"bar": "missed, with an error in a change of 37% (45% among films), against a bar of 15% and 90% for predicting no change", "least_change_taken_as_resolved": "57%"}, "Tauc gap": {"bar": "missed, with an error in a change of 23%, against a bar of 9% and 39% for predicting no change", "least_change_taken_as_resolved": "26%"}, "mean bond length": {"bar": "missed, with an error in a change of 2.7% among films, against a bar of 2% and 22% for predicting no change", "least_change_taken_as_resolved": "4%"}, "mean coordination number": {"bar": "missed, with an error in a change of 13% (15% among films), against a bar of 10% and 69% for predicting no change", "least_change_taken_as_resolved": "17%"}}}, "atoms_in_the_cell": {"Al": 30, "O": 58, "Sr": 13}, "density_g_per_cm3": 3.617, "youngs_modulus_gpa": 102.938, "mean_coordination": 5.14, "mean_bond_length_angstrom": 2.125, "formation_energy_ev_per_atom": -3.258, "static_dielectric_constant": 9.835, "refractive_index": 1.694, "tauc_gap_ev": 5.222, "bulk_modulus_gpa": 88.872, "shear_modulus_gpa": 39.381, "electronic_dielectric_constant": 2.82, "hse06_gap_between_levels_at_gamma_ev": 5.227, "failures": [], "structure_from_the_learned_potential": {"cubic_cell_side_angstrom": 10.987, "positions_angstrom": {"Al": [[6.981, 10.165, 9.598], [10.901, 0.759, 5.553], [2.405, 1.466, 8.07], [10.096, 9.489, 1.501], [6.977, 7.027, 8.691], [5.728, 5.578, 0.375], [9.608, 9.234, 6.744], [3.233, 3.415, 4.55], [8.449, 0.862, 0.578], [7.314, 3.145, 10.122], [3.229, 7.57, 1.36], [1.958, 2.598, 10.733], [6.438, 9.648, 6.996], [1.344, 9.783, 7.568], [9.974, 7.287, 4.333], [4.97, 10.105, 1.397], [1.609, 5.463, 9.926], [5.728, 7.121, 2.856], [7.88, 4.954, 1.643], [5.414, 9.876, 4.197], [2.031, 6.185, 3.849], [2.086, 10.462, 0.428], [0.814, 3.365, 6.329], [3.036, 0.512, 5.448], [3.299, 4.662, 1.472], [10.022, 3.564, 0.044], [10.106, 7.795, 9.493], [3.604, 8.383, 5.899], [6.419, 4.36, 4.449], [6.934, 7.166, 5.501]], "O": [[10.036, 8.513, 0.07], [2.325, 5.858, 0.508], [8.511, 6.51, 4.816], [2.789, 7.069, 5.139], [10.564, 0.053, 4.013], [0.869, 2.06, 7.491], [1.27, 1.011, 10.9], [5.673, 6.398, 9.775], [2.846, 1.695, 4.178], [6.917, 6.449, 1.674], [9.74, 0.022, 6.678], [0.101, 2.433, 4.991], [9.02, 3.233, 9.605], [8.473, 10.92, 10.039], [7.5, 3.729, 5.678], [0.79, 10.102, 1.613], [6.279, 10.711, 5.491], [9.612, 4.709, 1.377], [0.708, 3.877, 10.379], [6.31, 0.059, 8.184], [10.607, 8.334, 5.606], [7.945, 8.798, 6.369], [9.814, 1.989, 0.792], [7.291, 3.955, 2.947], [8.699, 6.944, 8.916], [2.0, 10.852, 8.746], [8.781, 10.609, 1.734], [2.997, 2.575, 9.304], [6.27, 3.104, 8.739], [6.409, 8.386, 4.043], [5.769, 10.878, 2.794], [2.74, 5.813, 8.677], [0.258, 6.058, 4.042], [9.969, 8.321, 2.888], [1.44, 10.801, 6.021], [2.831, 4.691, 3.307], [3.698, 1.258, 6.882], [4.762, 4.07, 0.609], [6.977, 1.844, 0.326], [2.021, 7.405, 2.59], [3.618, 0.202, 1.025], [2.75, 8.773, 0.116], [10.661, 4.617, 6.617], [5.211, 8.412, 6.503], [3.68, 9.899, 4.819], [2.478, 3.074, 1.325], [2.525, 8.575, 7.267], [5.868, 6.044, 4.384], [6.642, 8.719, 8.677], [4.595, 8.565, 2.187], [6.683, 6.27, 7.117], [4.451, 6.245, 1.686], [4.991, 3.318, 4.59], [0.285, 6.523, 9.62], [7.248, 4.62, 0.048], [2.421, 4.019, 5.982], [5.783, 10.072, 10.85], [10.738, 8.99, 8.173]], "Sr": [[5.233, 2.225, 2.243], [10.387, 0.96, 9.109], [0.716, 1.559, 2.454], [4.577, 4.677, 7.882], [4.054, 8.179, 9.167], [1.09, 6.498, 6.975], [8.318, 10.202, 3.993], [9.508, 4.178, 4.348], [0.064, 6.641, 1.299], [1.247, 9.316, 3.866], [4.925, 1.3, 9.914], [6.19, 1.87, 6.539], [8.585, 4.71, 7.646]]}}, "structure_relaxed_by_dft": {"cubic_cell_side_angstrom": 10.971, "positions_angstrom": {"Al": [[6.94, 10.114, 9.567], [10.89, 0.757, 5.564], [2.411, 1.476, 8.063], [10.09, 9.486, 1.52], [6.959, 7.008, 8.67], [5.727, 5.574, 0.374], [9.605, 9.227, 6.755], [3.227, 3.411, 4.551], [8.408, 0.845, 0.569], [7.289, 3.128, 10.096], [3.22, 7.57, 1.378], [1.954, 2.598, 10.722], [6.427, 9.631, 6.954], [1.383, 9.77, 7.577], [9.947, 7.276, 4.349], [4.954, 10.092, 1.389], [1.604, 5.454, 9.909], [5.734, 7.119, 2.844], [7.872, 4.945, 1.629], [5.402, 9.842, 4.154], [2.026, 6.162, 3.859], [2.087, 10.465, 0.44], [0.806, 3.365, 6.343], [3.049, 0.507, 5.445], [3.299, 4.669, 1.472], [10.0, 3.553, 0.028], [10.103, 7.803, 9.488], [3.621, 8.353, 5.876], [6.408, 4.363, 4.436], [6.883, 7.172, 5.495]], "O": [[10.057, 8.518, 0.082], [2.318, 5.855, 0.507], [8.479, 6.506, 4.828], [2.777, 7.043, 5.15], [10.557, 0.048, 4.023], [0.867, 2.06, 7.506], [1.26, 1.013, 10.88], [5.666, 6.379, 9.752], [2.848, 1.689, 4.171], [6.911, 6.439, 1.66], [9.737, 0.028, 6.695], [0.101, 2.431, 5.004], [8.996, 3.205, 9.571], [8.426, 10.879, 10.014], [7.501, 3.729, 5.656], [0.798, 10.105, 1.634], [6.249, 10.691, 5.461], [9.602, 4.692, 1.367], [0.702, 3.872, 10.359], [6.277, 0.04, 8.153], [10.603, 8.315, 5.623], [7.945, 8.803, 6.362], [9.778, 1.973, 0.771], [7.274, 3.953, 2.935], [8.687, 6.982, 8.891], [2.076, 10.831, 8.748], [8.762, 10.592, 1.732], [2.995, 2.588, 9.297], [6.243, 3.088, 8.712], [6.444, 8.38, 3.996], [5.77, 10.869, 2.768], [2.739, 5.818, 8.663], [0.252, 6.048, 4.045], [9.962, 8.316, 2.904], [1.452, 10.79, 6.037], [2.842, 4.684, 3.303], [3.704, 1.271, 6.875], [4.768, 4.07, 0.636], [6.937, 1.825, 0.307], [2.017, 7.383, 2.606], [3.623, 0.231, 1.016], [2.752, 8.778, 0.148], [10.643, 4.623, 6.62], [5.266, 8.346, 6.379], [3.676, 9.875, 4.818], [2.475, 3.081, 1.326], [2.572, 8.57, 7.26], [5.838, 6.041, 4.358], [6.57, 8.688, 8.625], [4.573, 8.576, 2.236], [6.661, 6.243, 7.104], [4.454, 6.266, 1.659], [4.985, 3.316, 4.594], [0.284, 6.518, 9.603], [7.244, 4.608, 0.031], [2.41, 4.017, 5.978], [5.734, 10.003, 10.812], [10.759, 8.993, 8.178]], "Sr": [[5.166, 2.209, 2.234], [10.364, 0.941, 9.117], [0.7, 1.561, 2.458], [4.566, 4.672, 7.849], [4.039, 8.169, 9.187], [1.092, 6.493, 6.974], [8.3, 10.205, 3.995], [9.499, 4.175, 4.338], [0.067, 6.629, 1.312], [1.243, 9.289, 3.882], [4.905, 1.274, 9.855], [6.195, 1.869, 6.521], [8.563, 4.71, 7.624]]}}, "run_times": ["melt and quench on the learned potential PET-MAD-S 1.6 (with VASP's single points, to correct its pressure), 6 runs (99 to 101 atoms): 5,069 to 7,021 s each on 4 vCPUs (AMD EPYC).", "r²SCAN+rVV10 relaxation in VASP, 6 runs (99 to 101 atoms): 254 to 1,043 s each on 16 vCPUs (AMD EPYC).", "r²SCAN response to a field in VASP, 4 runs (101 atoms): 676 to 1,457 s each on 16 vCPUs (AMD EPYC, Intel Xeon).", "r²SCAN+rVV10 force constants in VASP, 4 runs (101 atoms): 558 to 735 s each on 16 vCPUs (AMD EPYC).", "r²SCAN+rVV10 elastic constants in VASP, 6 runs (99 to 101 atoms): 928 to 1,459 s each on 16 vCPUs (AMD EPYC).", "HSE06 levels in VASP, 4 runs (101 atoms): 127 to 290 s each on 16 vCPUs (AMD EPYC).", "r²SCAN optical spectrum in VASP, 4 runs (101 atoms): 569 to 758 s each on 16 vCPUs (AMD EPYC)."]}